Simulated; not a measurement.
{"formula": "Sc6RuRh", "space_group": "I4/mmm", "property": "Mössbauer parameters", "of": {"nucleus": "99Ru"}, "method": {"name": "r²SCAN", "program": "dft", "known_error": "In our tests its isomer shifts missed 11 measured ones by 0.06 mm/s on average, of a range of 1.9."}, "notes": ["The parameters are for atoms at rest. Velocities are for the γ ray of 89.4 keV. The coupling is eQVzz, for the excited level's tabulated quadrupole moment Q of +231 mb (Stone, IAEA, INDC(NDS)-0833, 2021).", "The hyperfine field rests on the calculated magnetic order, leaves out its orbital and dipolar parts, which can be as large, and isn't given as a value. In our tests on two oxides, with parallel spins, it was 0.9 and 2.9 times the measured one.", "The isomer shift is against Ru metal, from the density at the nucleus by a straight line that is fitted to the measured shifts of 11 sites. Four of those are complex ions, which we calculated in salts of our own choice. We haven't compared this nucleus's calculated couplings with measured ones.", "The gradients are those of the magnetic state, whose order, uneven filling of the orbitals or slight distortion can give a site a gradient or an asymmetry that the structure's symmetry forbids.", "The remaining notes are on the crystal's structure and ground state.", "r²SCAN can give a metal moments that are too large, or that the real one lacks, and can choose the wrong order."], "structure": {"cell": {"a": 4.596, "c": 15.839}, "sites": [["Sc", "4e", 0, 0, 0.2476], ["Sc", "8g", 0, 0.5, 0.0976], ["Ru", "2a", 0, 0, 0], ["Rh", "2b", 0, 0, 0.5]], "relaxed_in": "r²SCAN", "starting_structure": "a calculated one from the Alexandria database"}, "values": {"sites": {"Ru": {"isomer_shift_mm_per_s": -0.06, "quadrupole_coupling_mm_per_s": 0.03, "Vzz_1e21_V_per_m2": 0.34, "asymmetry": 0, "Vzz_axis": "along c", "contact_hyperfine_field_T": null}}}, "ground_state": {"method": "r²SCAN", "program": "dft", "energy_above_hull_meV_per_atom": 55, "magnetic_order": "ferromagnetic"}, "notes_on_the_results": {"notes": ["At Ru the calculation gives a contact hyperfine field of +13.0 T, counted as positive along the crystal's net spin moment.", "By Löwdin's projections, Ru's d orbitals hold 7.61 electrons, and dxy + dx²−y² − (dxz + dyz)/2 − dz² is −0.05, with z along the axis of Vzz. These counts move charge from anions to cations, so they compare only between sites with like neighbours, and to about 0.03 electron. A positive imbalance makes Vzz more positive, but uneven p orbitals, which aren't counted, often outweigh it."]}, "run_times": {"this_property": ["r²SCAN single point with electric field gradients, 2 runs (8 atoms, spin-polarised): 59 s (1,125 k-points) and 68 s (2,700 k-points) on 16 vCPUs (Intel Xeon).", "r²SCAN single point (8 atoms, 576 k-points, spin-polarised): 1.9 min on 4 vCPUs (Intel Xeon).", "Together these used 41 vCPU-minutes."]}}